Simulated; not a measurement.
{"formula": "Ag3Sn", "space_group": "Pmmn", "property": "dilute substitutional solute", "of": {"solute": "Ca"}, "method": {"name": "r²SCAN supercell, relaxed in a fixed cell and corrected for its strain", "program": "dft", "known_error": "In pure non-magnetic metals, plain r²SCAN missed 22 measured heats of solution by 0.13 eV on average and up to 0.5, 32 changes of volume by 0.6 Å³ and up to 3.8, with transition metals' the worst, and 18 bindings with a vacancy by 0.07 eV and up to 0.2, and all three heats at saturation were 0.3 to 0.7 eV too high; no compound was checked."}, "notes": ["One atom of Ca took the place of one of Ag or Sn in a supercell of 48 atoms that repeats every 9.3 Å, and the atoms were relaxed in the fixed cell. Each of three unlike sites was calculated.", "No site between the atoms was calculated. Each relaxation kept its starting symmetry, so a lower form with less would have been missed. Zero-point motion and the entropy of vibrations are left out.", "An element's sites are numbered in the order in which the structure lists them.", "The values leave out spin–orbit coupling.", "The remaining notes are on the crystal's structure and ground state.", "r²SCAN puts grey tin, the reference for Sn, about 0.1 eV per atom too far below white tin, the metal (against the real difference in Mehl et al., arXiv:2010.07168). So a metal's formation energy can be about 0.1 eV too high for each Sn atom, as our fit to measured intermetallics also finds, with a wide scatter. That changes its energy above the hull only where elemental Sn is a competing phase."], "caution": "Some of these results are doubtful; see the notes after them.", "values": {"replaces": "Ag", "site": ["Ag", "2a", 0.25, 0.25, 0.1731], "heat_of_solution_from_its_element_eV": -0.85, "chemical_potential_of_the_replaced_atom_for_that_heat_from_its_element_eV": 0.0, "heat_of_solution_at_saturation_eV": 0.84, "change_of_volume_Å3_per_solute_atom": 13.3}, "structure": {"origin_choice": 2, "cell": {"a": 4.801, "b": 6.005, "c": 5.219}, "sites": [["Ag", "2a", 0.25, 0.25, 0.1731], ["Ag", "4e", 0.25, 0.0004, 0.6623], ["Sn", "2b", 0.25, 0.75, 0.1679]], "relaxed_in": "r²SCAN", "starting_structure": "a measured one from the Crystallography Open Database"}, "ground_state": {"method": "r²SCAN", "program": "dft", "energy_above_hull_meV_per_atom": 19, "magnetic_order": "none"}, "notes_on_the_results": {"notes": ["Its heat of solution on Ag1 is −0.85 eV, counted from fcc Ca (space group Fm-3m), so dissolving it gives off heat. That is for the growth of the host that favours the solute most, with a chemical potential, counted from the element at 0 K, of 0.00 eV for Ag, in equilibrium with elemental Sn. It would be −0.76 eV on Ag2 and −0.64 eV on Sn, in the growth that favours each. At saturation the heat on Ag1 is 0.84 eV, with chemical potentials, counted from the elements at 0 K, of −1.69 eV for Ca and 0.00 eV for Ag, in equilibrium with elemental Ag and solid CaAgSn (structure by analogy). The higher that is, the less dissolves.", "Relaxing moves the nearest atoms: 8 Ag by 0.10 Å outwards on average; 4 Sn by 0.11 Å outwards on average. By the cell's stress and the host's bulk modulus, each atom of Ca would swell the crystal by 13.3 Å³, or 71% of a mean atom's volume. For the fixed cell's strain, 0.04 eV has been taken off its energy there. For so large a misfit, larger cells changed the heats by up to 0.2 eV in our tests. No moment was put on the solute."]}, "run_times": {"this_property": ["Choice of a supercell: 3 s on 16 vCPUs (Intel Xeon).", "r²SCAN single point, 9 runs: from 12 s (8 atoms, 1,134 k-points) to 5.8 min (48 atoms, 189 k-points) on 16 vCPUs (AMD EPYC), summing to 16 min.", "r²SCAN relaxation in a fixed cell, 6 runs (48 atoms, 18 k-points, 4 steps): 41 to 66 s each on 16 vCPUs (AMD EPYC), summing to 5.2 min.", "Together these used 5.7 vCPU-hours.", "Its runs, timed or not, include those on the perfect crystal, but not any shared ones behind its elements' energies and its competing phases."]}}